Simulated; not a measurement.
{"formula": "SrAu3Sn", "space_group": "I4mm", "property": "orbital make-up of the electronic states", "method": {"name": "r²SCAN, with Löwdin's projections of the states", "program": "our DFT code", "known_error": "In our tests on 61 crystals, our DFT code and VASP agreed within 0.05 eV on a centre and 1 point on a share nine times in ten, but another choice of orbitals often changes a share by 10 to 60% of itself, and typically moves a centre by 0.1 eV, or by 0.3 for an early metal's d and 0.7 for a metal's p."}, "notes": ["Our DFT code projects the states on free atoms' orbitals, made orthogonal by Löwdin's method, and our own script averages over energy, so counts and shares are approximate.", "A shell's centre is the mean energy of the middle 80% of its filled states, over all its element's atoms, and its marks are the means around their 10% and 90% points. Its count includes its share of the bonds, so a formally empty shell has one too.", "Energies are from the Fermi level, and states are counted down to −12 eV, or −17 for Sn 5s and Sn 5p. A shell may have gaps between its marks, so its centre is a mean and needn't be a level. Weight in a distant band can pull a mark far out, and the centre too.", "Densities of states are of both spins, and are converged to about 5%, except beside narrow peaks and in dips. Those at the Fermi level are averaged over about 0.1 eV, so beside a steep edge they take in its tail.", "The rest of the states lies in shells that aren't named, such as most elements' outer s, or in no orbital, as between the atoms. Most metals' empty p shells aren't projected on, so their neighbours' counts and shares take in part of that weight.", "The empty d shell of Sr is projected on for the shares, and not for the counts.", "The d shell of Sr is wide enough to take in part of the neighbours' states, so its weight at the Fermi level can be too high.", "These states are calculated without spin–orbit coupling, which would split Au 5d and Sn 5p."], "structure": {"cell": {"a": 5, "c": 9.781}, "sites": [["Sr", "2a", 0, 0, 0], ["Au", "2a", 0, 0, 0.3662], ["Au", "4b", 0, 0.5, 0.243], ["Sn", "2a", 0, 0, 0.6361]], "relaxed_in": "r²SCAN", "starting_structure": "a calculated one from the Alexandria database"}, "values": {"filled_shells": {"Au 5d": {"electrons_per_atom": 9.8, "centre_eV": -4.59, "lower_mark_eV": -5.8, "upper_mark_eV": -3.0}, "Sn 5s": {"electrons_per_atom": 1.6, "centre_eV": -7.73, "lower_mark_eV": -9.5, "upper_mark_eV": -1.8}, "Sn 5p": {"electrons_per_atom": 3.3, "centre_eV": -3.17, "lower_mark_eV": -6.1, "upper_mark_eV": -0.5}}, "states_at_the_fermi_level_per_eV_per_atom": 0.43, "mean_states_per_eV_per_atom_in_ranges_from_the_fermi_level": {"−1.5 to 0 eV": 0.33, "−0.3 to 0 eV": 0.36, "0 to 0.3 eV": 0.37, "0 to 1.5 eV": 0.38}, "shares_at_the_fermi_level_percent": {"Sn 5p": 33, "Sr 4d": 21, "Au 5d": 13, "Sn 5s": 5, "the rest": 28}, "states_at_the_fermi_level_per_eV_per_atom_of_its_element": {"Sr 4d": 0.46, "Au 5d": 0.094, "Sn 5s": 0.1, "Sn 5p": 0.72}}, "ground_state": {"method": "r²SCAN", "program": "our DFT code", "energy_above_hull_meV_per_atom": 36, "magnetic_order": "none"}, "notes_on_the_results": {"notes": ["Within 1.5 eV of the Fermi level the density of states, per eV and atom and averaged over about 0.1 eV, is highest (0.56) at the upper end of that range. Within 1.5 eV of the Fermi level it is lowest (0.28) at −1.15 eV."]}, "run_times": {"this_property": ["Our DFT code, r²SCAN single point with density of states, 2 runs (5 atoms, 8×8×8 k-mesh, 15×15×15 k-mesh for the density of states): 51 s to 1.9 min each on 4 vCPUs.", "Of these, the runs added for the analysis of the shells (methods run: r²SCAN) used 7.7 vCPU-minutes.", "Of these, the runs added for the analysis of the Fermi level (methods run: r²SCAN) used 3.4 vCPU-minutes.", "A calculation may also rest on runs that weren't added for it."]}}